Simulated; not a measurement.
{"formula": "Tl4InI5", "space_group": "I4/m", "property": "spin–orbit splittings at the band edges", "method": {"name": "r²SCAN with spin–orbit coupling", "program": "dft", "known_error": "In our tests on 11 semiconductors with no atom heavier than tellurium, r²SCAN's split-off energies were typically 5% under the measured ones (in Carrier and Wei, arXiv:cond-mat/0403409), while its gaps are usually too narrow, and its spin splittings have had only one test against measurement (Sakano et al., arXiv:1205.3005)."}, "notes": ["The bands, and so the gap, were made self-consistent with spin–orbit coupling, with no atom moved.", "The crystal has an inversion, which with time reversal keeps every level twofold, so no band's spins are split.", "Coordinates of k are in the reciprocal axes of the conventional cell.", "The remaining notes are on the crystal's structure and ground state.", "Without spin–orbit coupling, the gap in r²SCAN+rVV10 of a halide of Tl or Pb is typically about 10% too narrow.", "With spin–orbit coupling a gap in r²SCAN+rVV10 is usually too narrow, so it needn't be nearer the real one than the gap without."], "values": {"r²SCAN_gap_without_the_coupling_eV": 1.93, "r²SCAN_gap_with_the_coupling_eV": 1.65, "valence_top_at": "zone-boundary point k = (0.5, 0, 0.5)", "conduction_bottom_at": "zone-boundary point k = (0.5, 0, 0.5)", "valence_spin_splitting_meV": 0, "valence_spin_splitting_coefficient_α_eV_Å": 0, "conduction_spin_splitting_meV": 0, "conduction_spin_splitting_coefficient_α_eV_Å": 0}, "structure": {"cell": {"a": 10.975, "c": 6.941}, "sites": [["Tl", "8h", 0.1995, 0.4014, 0], ["In", "2a", 0, 0, 0], ["I", "2b", 0, 0, 0.5], ["I", "8h", 0.1, 0.7021, 0]], "relaxed_in": "r²SCAN+rVV10", "starting_structure": "a calculated one from the Alexandria database"}, "ground_state": {"method": "r²SCAN+rVV10", "program": "dft", "energy_above_hull_meV_per_atom": 29, "magnetic_order": "none"}, "notes_on_the_results": {"notes": ["Without the coupling, neither edge is a threefold level that lies clear of the other bands, so no split-off energy is given."]}, "run_times": {"this_property": ["r²SCAN single point, 2 runs (10 atoms): 17 s (32 k-points) and 24 s (96 k-points) on 4 vCPUs (Intel Xeon).", "r²SCAN single point with band energies, 2 runs (10 atoms, 32 k-points): 33 s (bands at 38 k-points) and 37 s (bands at 37 k-points) on 4 vCPUs (Intel Xeon).", "r²SCAN+SOC single point with band energies (10 atoms, 32 k-points, with a search for the band edges over many further k-points): 21 s on 16 vCPUs (Intel Xeon).", "Together these used 13 vCPU-minutes."]}}